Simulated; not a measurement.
{"formula": "Cs2OsO2Cl4", "space_group": "I4/mmm", "property": "orbital make-up of the electronic states", "method": {"name": "r²SCAN+rVV10, with Löwdin's projections of the states", "program": "our DFT code", "known_error": "In our tests on 61 crystals, our DFT code and VASP agreed within 0.05 eV on a centre and 1 point on a share nine times in ten, but another choice of orbitals often changes a share by 10 to 60% of itself, and typically moves a centre by 0.1 eV, or by 0.3 for an early metal's d and 0.7 for a metal's p."}, "notes": ["Our DFT code projects the states on free atoms' orbitals, made orthogonal by Löwdin's method, and our own script averages over energy, so counts and shares are approximate.", "A shell's centre is the mean energy of the middle 80% of its filled states, over all its element's atoms, and its marks are the means around their 10% and 90% points. Its count includes its share of the bonds, so a formally empty shell has one too.", "What a shell has below the lowest energy that is counted, as in the 2s bands of N, O and F, is left out, so its count can be short.", "Energies are from the valence-band top, and states are counted down to −12 eV, or −17 for Cs 5p. A shell may have gaps between its marks, so its centre is a mean and needn't be a level. Weight in a distant band can pull a mark far out, and the centre too.", "The shares of the highest filled and the lowest empty state are means over any states that are degenerate with them. Those within 0.3 eV can differ, since a flatter band nearby can outweigh that state.", "The rest of the states lies in shells that aren't named, such as most elements' outer s, or in no orbital, as between the atoms. Most metals' empty p shells aren't projected on, so their neighbours' counts and shares take in part of that weight.", "The empty d shell of Cs isn't projected on, so the other atoms' shares take in part of that weight.", "These states are calculated without spin–orbit coupling, which would split Cs 5p and Os 5d.", "The remaining notes are on the crystal's structure and ground state.", "The gap in r²SCAN+rVV10 is typically 20 to 30% too narrow, by our tests."], "values": {"filled_shells": {"Cs 5p": {"electrons_per_atom": 6.0, "centre_eV": -6.79, "lower_mark_eV": -7.0, "upper_mark_eV": -6.1}, "Os 5d": {"electrons_per_atom": 5.4, "centre_eV": -4.33, "lower_mark_eV": -6.0, "upper_mark_eV": -0.2}, "O 2p": {"electrons_per_atom": 4.6, "centre_eV": -3.34, "lower_mark_eV": -5.9, "upper_mark_eV": -1.7}, "Cl 3p": {"electrons_per_atom": 5.5, "centre_eV": -2.34, "lower_mark_eV": -4.7, "upper_mark_eV": -1.2}}, "shares_within_0.3_eV_of_the_valence_band_top_percent": {"Os 5d": 51, "Cl 3p": 46, "the rest": 2}, "shares_within_0.3_eV_of_the_conduction_band_bottom_percent": {"Os 5d": 48, "O 2p": 48, "Cl 3p": 1, "the rest": 3}, "shares_of_the_highest_filled_state_percent": {"Os 5d": 50, "Cl 3p": 49, "the rest": 1}, "shares_of_the_lowest_empty_state_percent": {"Os 5d": 47, "O 2p": 47, "the rest": 5}}, "structure": {"cell": {"a": 7.041, "c": 9.951}, "sites": [["Cs", "4d", 0, 0.5, 0.25], ["Os", "2a", 0, 0, 0], ["O", "4e", 0, 0, 0.1745], ["Cl", "8h", 0.241, 0.241, 0]], "relaxed_in": "r²SCAN+rVV10", "starting_structure": "a calculated one, made by putting other elements into a structure from the Materials Project or the Crystallography Open Database and relaxing it with the learned potential PET-OMat"}, "ground_state": {"method": "r²SCAN+rVV10", "program": "our DFT code", "energy_above_hull_meV_per_atom": 3, "magnetic_order": "none"}, "notes_on_the_results": {"notes": ["The highest energy at which Cs 5p holds most of the states is −6.61 eV, and the next band begins 0.45 eV above that."]}, "run_times": {"this_property": ["Our DFT code, r²SCAN+rVV10 single point with density of states (9 atoms, 5×5×5 k-mesh, 11×11×11 k-mesh for the density of states): 21 s on 16 vCPUs (Intel Xeon)."]}}